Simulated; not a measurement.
{"formula": "Ba2Au2Sn3", "space_group": "Cmcm", "property": "optical response and colour of a metal", "method": {"name": "r²SCAN", "program": "dft", "known_error": "In our tests on 21 metals, its reflectance near 633 nm missed the measured one by 4 percentage points in the median, but by 19 to 28 in copper, TiN and AuAl₂, and in an earlier test by 38 in VN."}, "notes": ["The spectrum is that of independent particles, without local fields or spin–orbit coupling. The free electrons' damping isn't calculated, but taken as 0.1 eV. The transitions between bands are smeared by 0.1 eV, and their lifetimes, which would smooth peaks and dips, are left out.", "A reflectance is a flat surface's at normal incidence, and the colour is that of its mirror reflection in daylight. They and ε are means over polarisations. The film is free-standing and has that mean ε, and the sunlight is AM1.5G. The sphere is far smaller than the wavelength, and a value for a range is a mean over photon energy.", "r²SCAN puts the filled d bands of Au too high, so any transitions from them begin too low, in a true metal by some tenths of an eV.", "The lowest plasmon is taken as the first energy at which ε₁ rises through zero with an ε₂ under 2, or under 5 if that zero is sharp. The strongest peak of energy loss can lie far higher. Over 8 eV ε₁ often grazes zero, so the plasmon can be many eV wide, and another zero could have counted. Its energy hasn't been tested against measurement."], "structure": {"cell": {"a": 5.074, "b": 21.45, "c": 7.63}, "sites": [["Ba", "4c", 0, 0.0611, 0.25], ["Ba", "4c", 0, 0.8359, 0.25], ["Au", "8f", 0, 0.3145, 0.5638], ["Sn", "4c", 0, 0.2285, 0.25], ["Sn", "8f", 0, 0.4383, 0.0674]], "relaxed_in": "r²SCAN", "starting_structure": "a calculated one from the Alexandria database"}, "values": {"unscreened_plasma_energy_of_free_electrons_eV": 3.04, "least_unscreened_plasma_energy_over_polarisations_eV": 2.55, "polarisation_of_plasmon_and_onset": "along a", "lowest_plasmon_eV": 10.76, "interband_onset_eV": null, "reflectance_percent": {"450 nm": 49, "550 nm": 55, "633 nm": 51, "650 nm": 50}, "permittivity_at_633_nm": {"ε1": 2.5, "ε2": 19}, "interband_ε2": {"0.5 eV": 26, "0.75 eV": 25, "1 eV": 17, "1.25 eV": 21, "1.5 eV": 22, "2 eV": 19, "3 eV": 12, "5 eV": 5.8}, "colour_CIELAB": {"L*": 78, "a*": -4, "b*": 4, "C*": 6}, "sunlight_absorbed_by_an_opaque_piece_percent": 48, "daylight_through_a_10_nm_film_percent": 24, "width_of_hyperbolic_range_eV": 0.0, "absorption_of_a_small_sphere_in_water_um2_per_um3": {"400 to 700 nm": 17, "700 to 1350 nm": 6.2}, "mean_interband_ε2_from_800_to_2500_nm": 22}, "ground_state": {"method": "r²SCAN", "program": "dft", "energy_above_hull_meV_per_atom": 101, "magnetic_order": "none"}, "notes_on_the_results": {"notes": ["The free electrons' plasma energy is 3.04 eV (3.7 along a, 2.5 along b and 2.8 along c). The plasmon is given for light polarised along a, where the crystal conducts best. That polarisation's ε₁ first rises through zero at 1.13 eV, but with an ε₂ of 7.7 that is too damped to count as a plasmon. The lowest zero that is sharp, or has little loss, is the plasmon at 10.76 eV.", "Up to 8 eV, the mean ε₂ of the transitions between bands has a local peak of 23 at 1.6 eV. For light polarised along a, the ε₂ of the transitions between bands is already over 1 at 0.3 eV, the lowest energy that is looked at, so no onset is given. A clear window, in which it stays under 1 just above the plasmon, is looked for only where the plasmon lies under 5 eV.", "At 633 nm, by axis, ε is 10 + 10i along a, −4.1 + 25i along b and 1.2 + 21i along c. Depending on the polarisation, it reflects 38% along a, 60% along b and 54% along c, a contrast of 23 points by the unrounded values.", "The absorption of a small sphere of it in water has no strong, clear peak between 0.5 and 5 eV, but rises to 86 μm² per μm³ by 5 eV. The sphere's plasmon needs ε₁ near −3.5 and a small ε₂.", "From 3.12 eV to 4.61 eV, ε₁ is negative for one polarisation and positive for another, and that is the widest of several such stretches. But to count as hyperbolic it has to be larger in size than ε₂ in both, and no such range is 0.05 eV wide. Within that stretch it comes nearest at 3.92 eV, where ε is 2.4 + 7.5i along a, −2.7 + 9.2i along b and −3.1 + 7.0i along c."]}, "run_times": {"this_property": ["r²SCAN single point with independent-particle optics (14 atoms, 162 k-points, 234 bands, k·p interpolation between the k-points): 5.0 min on 4 vCPUs (Intel Xeon)."]}}